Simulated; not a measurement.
{"title": "Bi dissolved in WSi₂", "series": ["Bi in silicides, on a metal's site", "Bi in silicides, on a non-metal's site", "Guests in WSi₂, on the Si site", "Guests in WSi₂, on the W site"], "method": "Plane-wave PAW DFT in our DFT code, in a neutral periodic cell of the ideal crystal, of fixed size, at 0 K, with no zero-point energy or spin–orbit coupling. The learned potential PET-OMat-S 1.0 proposed starting structures, and gives none of the values. r²SCAN relaxed them with quicker settings: a 2×2×2 k-mesh, a smearing of 0.2 eV, coarser grids, larger cores for a host's late metals, and plane waves that fade out around 390 eV. r²SCAN's energies are single points at those structures, on a 5×5×5 mesh (interpolated from a coarser one) with that cutoff at 390 eV and a search for lower electronic and magnetic states, and are extrapolated from a smearing of 0.1 eV to none. PBEsol, RPBE and optB86b-vdW gave single points on the coarse mesh, with spin only where r²SCAN has moments and with those structures stretched to each one's own lattice, and take r²SCAN's correction for the mesh.", "definitions": "A solution energy is that of putting one guest atom in the crystal, and is positive where that costs energy. The guest comes from rhombohedral Bi. A removed host atom goes to a reservoir at either of two limits. Each is where the host meets that pure element (body-centred cubic W; diamond-cubic Si) or, if that comes first, where the other element's vacancies cost nothing. Each method has its own limits, which are named as in r²SCAN. These are outer bounds, which ignore antisites, the host's other compounds and any that the guest would form. A relaxation volume is by how much the defect would swell the crystal at a fixed shape (which the bulk modulus also assumes), from the cell's pressure. The strain energy is roughly what that swelling would take off the solution energy, and hasn't been taken off. A route's highest saddle includes the making of any vacancy, and so is its activation energy in equilibrium, along its easiest direction. Routes and sites that aren't listed aren't compared, and may be lower.", "known_errors": "These solution energies haven't been checked against measurements. In compounds, activation energies were on average 51% off the measured ones, and 9 of 10 were too high. That misses our mark for the values. In tests, a final mesh 1.6 times as dense moved 9 solution energies by 0.03 eV on average (0.9% of their size, and 0.06 eV at most). Cells of twice the size moved 15 solution energies by 0.05 eV on average (1.4% of their size, and 0.19 eV at most). VASP in our DFT code's place moved 9 solution energies by 0.01 eV on average (0.3% of their size, and 0.03 eV at most).", "doubts": ["Some of these results are doubtful; see the notes after them."], "host": {"name": "WSi₂", "structure": "tetragonal MoSi₂ type", "space_group": "I4/mmm (139)", "r²SCAN lattice constants, Å": [3.212, 3.212, 7.804], "r²SCAN bulk modulus, GPa": 234, "supercell": "192 sites, at least 15.03 Å from their images", "formation energy, eV per atom": {"r²SCAN": -0.31, "PBEsol": -0.45, "RPBE": -0.3, "optB86b-vdW": -0.31}, "r²SCAN mean Bader charges, e": {"W": 0.09, "Si": -0.04}, "r²SCAN chemical potentials, in eV from the pure elements'": {"W-rich": {"W": 0.0, "Si": -0.47}, "Si-rich": {"W": -0.94, "Si": 0.0}}}, "sites": {"on the W site": {"solution energy, eV": {"against pure W": {"r²SCAN": 8.49, "PBEsol": 7.64, "RPBE": 7.5, "optB86b-vdW": 7.43}, "W-rich": {"r²SCAN": 8.49, "PBEsol": 7.64, "RPBE": 7.5, "optB86b-vdW": 7.43}, "Si-rich": {"r²SCAN": 7.56, "PBEsol": 6.3, "RPBE": 6.59, "optB86b-vdW": 6.51}}, "agreement": "r²SCAN, PBEsol, RPBE and optB86b-vdW put its value against pure W from 7.43 to 8.49 eV, a spread of 12% of r²SCAN's value.", "in r²SCAN": {"guest's nearest atoms' distances, Å": {"Si": [2.78, 2.78, 2.8, 2.8, 2.81, 2.81, 2.81, 2.81, 2.81, 2.81], "W": [3.21, 3.21, 3.22, 3.22]}, "guest's Bader charge, e": 0.37, "guest's Bader volume, Å³": 18.0, "guest's moment, μB": 0.0, "relaxation volume, Å³": 19.5, "those distances in the perfect crystal, Å": {"Si": [2.61, 2.61, 2.61, 2.61, 2.61, 2.61, 2.61, 2.61, 2.61, 2.61], "W": [3.21, 3.21, 3.21, 3.21]}, "guest's distance from the site, Å": 0.0, "largest move of a host atom, Å": 0.2, "strain energy of the fixed cell, eV": 0.11, "atoms around the guest (x y z from it, Å)": "Si 0.00 0.00 -2.78; Si 0.00 0.00 2.78; Si -1.74 -1.74 1.34; Si -1.74 -1.74 -1.34; Si -1.74 1.75 1.34; Si -1.74 1.75 -1.34; Si 1.75 -1.74 1.34; Si 1.75 -1.74 -1.34; Si 1.75 1.75 -1.33; Si 1.75 1.75 1.34; W -3.21 0.00 0.00; W 0.00 -3.21 0.00; W 0.00 3.22 0.00; W 3.22 0.00 0.00"}}, "on the Si site": {"solution energy, eV": {"against pure Si": {"r²SCAN": 4.71, "PBEsol": 4.48, "RPBE": 4.54, "optB86b-vdW": 4.34}, "W-rich": {"r²SCAN": 4.24, "PBEsol": 3.81, "RPBE": 4.08, "optB86b-vdW": 3.88}, "Si-rich": {"r²SCAN": 4.71, "PBEsol": 4.48, "RPBE": 4.54, "optB86b-vdW": 4.34}}, "agreement": "r²SCAN, PBEsol, RPBE and optB86b-vdW put its value against pure Si from 4.34 to 4.71 eV, a spread of 8% of r²SCAN's value.", "in r²SCAN": {"guest's nearest atoms' distances, Å": {"W": [2.67, 2.72, 2.72, 2.72, 2.72], "Si": [2.73, 2.74, 2.74, 2.74, 2.74, 3.24, 3.24, 3.24, 3.24]}, "guest's Bader charge, e": 0.01, "guest's Bader volume, Å³": 17.3, "guest's moment, μB": 0.0, "relaxation volume, Å³": 13.5, "those distances in the perfect crystal, Å": {"Si": [2.58, 2.63, 2.63, 2.63, 2.63, 3.21, 3.21, 3.21, 3.21], "W": [2.61, 2.61, 2.61, 2.61, 2.61]}, "guest's distance from the site, Å": 0.06, "largest move of a host atom, Å": 0.14, "strain energy of the fixed cell, eV": 0.05, "atoms around the guest (x y z from it, Å)": "W 0.00 0.00 -2.67; W -1.66 -1.66 1.39; W 1.66 -1.66 1.39; W -1.66 1.66 1.39; W 1.66 1.66 1.39; Si 0.00 0.00 2.73; Si -1.70 1.70 -1.32; Si 1.70 1.70 -1.32; Si -1.70 -1.70 -1.32; Si 1.70 -1.70 -1.32; Si -3.24 0.00 0.07; Si 0.00 -3.24 0.07; Si 0.00 3.24 0.07; Si 3.24 0.00 0.07"}}}, "compared": {"W-rich": {"lowest of these sites": {"r²SCAN": "Si site", "PBEsol": "Si site", "RPBE": "Si site", "optB86b-vdW": "Si site"}, "each route's highest saddle over the guest on its lowest site, eV": {"by Si vacancies": {"r²SCAN": 1.4, "PBEsol": 1.54, "RPBE": 1.21, "optB86b-vdW": 1.33}}}, "Si-rich": {"lowest of these sites": {"r²SCAN": "Si site", "PBEsol": "Si site", "RPBE": "Si site", "optB86b-vdW": "Si site"}, "each route's highest saddle over the guest on its lowest site, eV": {"by Si vacancies": {"r²SCAN": 1.87, "PBEsol": 2.21, "RPBE": 1.66, "optB86b-vdW": 1.79}}}}, "notes_on_the_results": {"doubts": ["In r²SCAN the guest and a vacancy on the Si sites still attract by 0.29 eV when 4.12 Å apart. If that comes from the cell's size, that site's solution, binding and activation energies are off by up to as much.", "The route by Si vacancies has doubts, which its own record lists."]}, "run_times": ["r²SCAN relaxation of the perfect supercell, in our DFT code (192 atoms): 130 s on 16 vCPUs (AMD EPYC).", "r²SCAN single points at the full cutoff, on the fine mesh with a search for lower electronic states, and on the coarse mesh, in our DFT code (192 atoms): 956 s on 32 vCPUs (AMD EPYC).", "single points in PBEsol, RPBE, optB86b-vdW, in our DFT code (192 atoms): 189 s on 8 vCPUs (AMD EPYC).", "relaxations of a reference crystal or molecule in each functional, in our DFT code, 8 runs (1 to 8 atoms): 4 to 53 s each on 8 vCPUs (AMD EPYC, Intel Xeon 6975P-C).", "a search for single sites' forms with the learned potential PET-OMat-S 1.0, which only proposes structures, 2 runs (192 atoms): 81 to 94 s each on 4 vCPUs (AMD EPYC).", "r²SCAN relaxations of one site, in our DFT code, 2 runs (192 atoms): 221 to 254 s each on 8 vCPUs (AMD EPYC 9755, Intel Xeon 6975P-C).", "r²SCAN single points at the full cutoff, on the fine mesh with a search for lower electronic states, and on the coarse mesh, in our DFT code, 2 runs (192 atoms): 43 to 53 s each on one H100.", "single points in PBEsol, RPBE, optB86b-vdW, in our DFT code, 2 runs (192 atoms): 11 to 15 s each on one H100."]}